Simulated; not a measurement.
{"formula": "K2AlP2S7", "space_group": "C2/m", "property": "spin–orbit splittings at the band edges", "method": {"name": "r²SCAN with spin–orbit coupling", "program": "dft", "known_error": "In our tests on 11 semiconductors with no atom heavier than tellurium, r²SCAN's split-off energies were typically 5% under the measured ones (in Carrier and Wei, arXiv:cond-mat/0403409), while its gaps are usually too narrow, and its spin splittings have had only one test against measurement (Sakano et al., arXiv:1205.3005)."}, "notes": ["The bands, and so the gap, were made self-consistent with spin–orbit coupling, with no atom moved.", "The crystal has an inversion, which with time reversal keeps every level twofold, so no band's spins are split.", "Coordinates of k are in the reciprocal axes of the conventional cell.", "The remaining notes are on the crystal's structure and ground state.", "The gap in r²SCAN+rVV10 is typically 20 to 30% too narrow, by our tests."], "values": {"r²SCAN_gap_without_the_coupling_eV": 2.55, "r²SCAN_gap_with_the_coupling_eV": 2.55, "valence_top_at": "zone-boundary point k = (1, 0, −0.5)", "conduction_bottom_at": "Γ", "valence_spin_splitting_meV": 0, "valence_spin_splitting_coefficient_α_eV_Å": 0, "conduction_spin_splitting_meV": 0, "conduction_spin_splitting_coefficient_α_eV_Å": 0}, "structure": {"cell": {"a": 14.293, "b": 10.268, "c": 8.432, "beta": 110.07}, "sites": [["K", "8j", 0.1686, 0.2195, 0.66], ["Al", "4g", 0, 0.3158, 0], ["P", "4i", 0.0597, 0, 0.9419], ["P", "4i", 0.3924, 0, 0.6907], ["S", "4i", 0.0053, 0, 0.6922], ["S", "4i", 0.2687, 0, 0.4884], ["S", "4i", 0.3719, 0, 0.9266], ["S", "8j", 0.0268, 0.3328, 0.2925], ["S", "8j", 0.137, 0.1666, 0.0401]], "relaxed_in": "r²SCAN+rVV10", "starting_structure": "a guess, made by putting other elements into another crystal's structure, and relaxing or resizing it with learned potentials"}, "ground_state": {"method": "r²SCAN+rVV10", "program": "dft", "energy_above_hull_meV_per_atom": 0, "magnetic_order": "none"}, "notes_on_the_results": {"notes": ["Without the coupling, neither edge is a threefold level that lies clear of the other bands, so no split-off energy is given."]}, "run_times": {"this_property": ["r²SCAN single point (24 atoms, 18 k-points): 11 s on 4 vCPUs (Intel Xeon).", "r²SCAN single point (24 atoms, 75 k-points): 11 s on 16 vCPUs (Intel Xeon).", "r²SCAN single point with band energies, 4 runs (24 atoms, 18 k-points): from 12 s (bands at 72 k-points) to 18 s (bands at 51 k-points) on 16 vCPUs, summing to 64 s.", "r²SCAN+SOC single point with band energies (24 atoms, 18 k-points, with a search for the band edges over many further k-points): 30 s on 16 vCPUs (Intel Xeon).", "Together these used 29 vCPU-minutes."]}}